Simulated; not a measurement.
{"formula": "C22H44N2O4", "space_group": "P-1", "property": "relaxed structure and formation energy", "method": {"name": "r²SCAN+rVV10", "program": "dft", "known_error": "On molecular and organic crystals with hydrogen in our tests, none with a Hubbard U, it put 14 formation energies 0.1 eV per atom below their measured enthalpies, and made volumes 5% too small, on average. Its competing phases and elements may have used any of our builds. Put on one zero, their energies agreed within 0.13 meV per atom in nine of ten, but about one magnetic run in fifty ended in another state."}, "notes": ["The hull is built from a list of measured and predicted phases of these elements, in the same method. Most of those were relaxed by a learned potential and then loosely by DFT, which in a few left the potential's cell as it was.", "The formation energy leaves out zero-point energy, which matters with so much hydrogen, and in our tests those of compounds rich in N–H bonds lay 0.06 to 0.19 eV per atom below their measured enthalpies.", "The cohesive energy is relative to free atoms, and not to free molecules.", "An organic compound can lie far above the hull and still keep, since its bonds change only over high barriers.", "The groups are judged by their atoms' distances, and leave out bonds to metals.", "A label such as C1 counts that element's sites, in the structure's order.", "The formation energy is relative to graphite, H₂ molecules, O₂ molecules and N₂ molecules.", "Our list of phases has no other structure of this formula, so none was compared.", "In a crystal of molecules, the gap in r²SCAN+rVV10 was typically 35 to 45% narrower than by G₀W₀ in our tests."], "structure": {"cell": {"a": 4.934, "b": 5.322, "c": 22.726, "alpha": 96.26, "beta": 90.13, "gamma": 112.98}, "sites": [["C", "2i", -0.017, 0.3955, 0.3059], ["C", "2i", 0.0798, 0.7414, 0.922], ["C", "2i", 0.1099, 0.9485, 0.8786], ["C", "2i", 0.2092, 0.3429, 0.0468], ["C", "2i", 0.2769, 0.9391, 0.6271], ["C", "2i", 0.2669, 0.477, 0.2733], ["C", "2i", 0.2935, 0.6878, 0.2312], ["C", "2i", 0.3722, 0.3995, 0.5151], ["C", "2i", 0.3948, 0.0285, 0.8459], ["C", "2i", 0.4207, 0.2293, 0.8013], ["C", "2i", 0.4835, 0.2714, 0.5606], ["H", "2i", -0.0265, 0.5759, 0.3328], ["H", "2i", 0.0788, 0.136, 0.1536], ["H", "2i", 0.0989, 0.5589, 0.8981], ["H", "2i", 0.0966, 0.1334, 0.9028], ["H", "2i", 0.147, 0.1473, 0.3516], ["H", "2i", 0.2078, 0.6847, 0.7256], ["H", "2i", 0.1055, 0.6045, 0.1988], ["H", "2i", 0.2287, 0.4934, 0.0163], ["H", "2i", 0.2297, 0.1653, 0.0213], ["H", "2i", 0.2665, 0.8284, 0.9546], ["H", "2i", 0.2237, 0.238, 0.4822], ["H", "2i", 0.2332, 0.1397, 0.7688], ["H", "2i", 0.2443, 0.5067, 0.5374], ["H", "2i", 0.2774, 0.2925, 0.2485], ["H", "2i", 0.2802, 0.8702, 0.2562], ["H", "2i", 0.3973, 0.4336, 0.0788], ["H", "2i", 0.4101, 0.8423, 0.823], ["H", "2i", 0.3604, 0.5708, 0.4072], ["H", "2i", 0.4033, 0.4145, 0.8243], ["H", "2i", 0.4065, 0.8573, 0.4595], ["H", "2i", 0.4555, 0.5582, 0.3054], ["H", "2i", 0.4166, 0.8825, 0.1218], ["O", "2i", 0.2319, 0.1063, 0.591], ["O", "2i", 0.5092, 0.9075, 0.6315], ["N", "2i", 0.0354, 0.815, 0.6567]], "relaxed_in": "r²SCAN+rVV10", "before_relaxation": {"source": "a measured one from the Crystallography Open Database", "space_group": "P-1", "cell": {"a": 5.005, "b": 5.366, "c": 23.115, "alpha": 93.74, "beta": 90.75, "gamma": 112.7}, "sites": [["C", "2i", 0.0152, 0.3892, 0.3067], ["C", "2i", 0.0706, 0.7479, 0.9197], ["C", "2i", 0.0963, 0.9522, 0.876], ["C", "2i", 0.209, 0.334, 0.049], ["C", "2i", 0.249, 0.9394, 0.6268], ["C", "2i", 0.2901, 0.4676, 0.2746], ["C", "2i", 0.3181, 0.6802, 0.2327], ["C", "2i", 0.372, 0.4083, 0.5155], ["C", "2i", 0.3743, 0.0324, 0.8433], ["C", "2i", 0.4029, 0.2374, 0.7994], ["C", "2i", 0.4664, 0.2668, 0.5602], ["H", "2i", 0.0106, 0.5474, 0.3288], ["H", "2i", 0.0675, 0.1229, 0.1516], ["H", "2i", 0.0831, 0.5879, 0.8999], ["H", "2i", 0.0871, 0.1132, 0.896], ["H", "2i", 0.1369, 0.1362, 0.351], ["H", "2i", 0.1491, 0.6774, 0.7209], ["H", "2i", 0.1552, 0.6104, 0.2047], ["H", "2i", 0.2145, 0.4635, 0.0218], ["H", "2i", 0.2209, 0.1771, 0.0286], ["H", "2i", 0.2321, 0.8241, 0.9479], ["H", "2i", 0.2365, 0.2751, 0.4876], ["H", "2i", 0.2407, 0.1619, 0.7714], ["H", "2i", 0.2734, 0.5142, 0.5341], ["H", "2i", 0.296, 0.308, 0.2533], ["H", "2i", 0.3099, 0.839, 0.2539], ["H", "2i", 0.3697, 0.4135, 0.0765], ["H", "2i", 0.3832, 0.8711, 0.8234], ["H", "2i", 0.3908, 0.602, 0.4127], ["H", "2i", 0.3917, 0.3978, 0.8193], ["H", "2i", 0.4474, 0.8503, 0.4582], ["H", "2i", 0.4539, 0.5366, 0.3023], ["H", "2i", 0.4622, 0.8931, 0.1289], ["O", "2i", 0.2136, 0.1097, 0.59], ["O", "2i", 0.471, 0.9041, 0.6329], ["N", "2i", 0.0082, 0.8185, 0.6543]]}}, "values": {"formation_energy_eV_per_atom": -0.282, "energy_above_hull_meV_per_atom": 72, "cohesive_energy_eV_per_atom": 4.36, "band_gap_eV": 5.74, "gap_is_direct": true, "least_direct_gap_eV": 5.74, "density_g_per_cm3": 1.22, "volume_Å3_per_atom": 7.58, "magnetic_order": "none", "covalent_groups_of_non_metals_per_formula_unit": {"C22H44N2O4": 1}, "dimensions_of_bonding": 0, "is_polar": false, "nearest_neighbours_Å": {"H–N": 1.02, "C–H": 1.09, "C–O": 1.23}, "neighbours": {"C1": "2 H at 1.09 and 1.10 Å (107° apart), 1 N at 1.45 Å and 1 C at 1.52 Å (N–C–C 110°)", "C2, C3, C6, C7, C8, C9 and C10": "2 H at 1.10 Å (106 to 108° apart) and 2 C at 1.51 to 1.52 Å (C–C–C 111 to 114°)", "C4": "3 H at 1.09 Å and 1 C at 1.52 Å", "C5": "2 O at 1.23 and 1.35 Å and 1 N at 1.34 Å", "C11": "2 H at 1.09 Å (108° apart), 1 O at 1.44 Å and 1 C at 1.51 Å (O–C–C 107°)", "H1, H2, H3, H4, H6, H7, H8, H9, H10, H11, H12, H13, H14, H15, H16, H17, H18, H19, H20, H21 and H22": "1 C at 1.09 to 1.10 Å", "H5": "1 N at 1.02 Å, facing 1 O at 1.88 Å (N–H···O 178°)", "O1": "2 C at 1.35 and 1.44 Å (116° apart)", "O2": "1 C at 1.23 Å", "N": "1 H at 1.02 Å and 2 C at 1.34 and 1.45 Å (C–N–C 122°)"}, "lowest_mixture_of_other_formulas": [{"formula": "CH4", "space_group": "I-43m", "share_of_atoms": 0.521, "formation_energy_eV_per_atom": -0.258, "structure_is_from": "the Materials Project"}, {"formula": "C", "share_of_atoms": 0.201}, {"formula": "NH3·H2O", "space_group": "Pbca", "share_of_atoms": 0.194, "formation_energy_eV_per_atom": -0.675}, {"formula": "H2O", "space_group": "R-3", "share_of_atoms": 0.083, "formation_energy_eV_per_atom": -1.067, "structure_is_from": "the Materials Project"}], "energy_above_that_mixture_meV_per_atom": 72}, "measured": ["Measured at 150 K: a = 5.005 Å, b = 5.366 Å, c = 23.115 Å, α = 93.74°, β = 90.75° and γ = 112.70° (Journal of the American Chemical Society, 2005; COD 4111561). The relaxed volume is 4.5% smaller. In the measured cell, the relaxed fractional coordinates put every atom but H within 0.19 Å of its measured place, and every H within 0.30 Å. A measured place of H is often rough, above all where it was found with X-rays, which hardly see H and put it too near the atom that it is bonded to."], "notes_on_the_results": {"notes": ["DFT reaches this structure both by itself and after a learned potential has taken the relaxation's first steps. No distortion of lower symmetry was looked for, except any that an order of spins or orbitals brings, so the crystal may be unstable against one.", "The strongest bonds, judged by their lengths, form separate C₂₂H₄₄O₄N₂ groups, and the shortest contact between those is H–O at 1.88 Å. Between atoms other than H it is O–N at 2.89 Å.", "No moments survive from a start with parallel spins.", "The band gap is direct, at Γ. The conduction bands are as low at the zone-boundary point k = (0, 0, 0.5), to within 0.01 eV. Here k is in the reciprocal axes of the conventional cell."]}, "run_times": {"relaxation_and_ground_state": ["The learned potential PET-MAD, first guess at the structure, which DFT may not use (72 atoms): 53 s on 4 vCPUs (AMD EPYC).", "r²SCAN+rVV10 single point, 2 runs (72 atoms, 25 k-points, spin-polarised): 15 s each on 16 vCPUs (AMD EPYC).", "r²SCAN+rVV10 relaxation, 4 runs (72 atoms): from 11 s (25 k-points, 2 steps) to 27 s (16 k-points, 10 steps) on 16 vCPUs (AMD EPYC), summing to 84 s.", "r²SCAN+rVV10 single point with band energies, 2 runs (72 atoms, 25 k-points): 14 s (bands at 17 k-points) and 26 s (bands at 82 k-points) on 16 vCPUs (AMD EPYC).", "Together these used 45 vCPU-minutes."]}}